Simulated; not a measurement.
{"formula": "In2O3", "space_group": "R-3c", "property": "core-level binding energy in X-ray photoemission", "of": {"line": "O 1s"}, "method": {"name": "HSE06 without the valence electrons' spin–orbit coupling, with a core electron taken out of one atom in a supercell of 80 atoms, and the valence electrons relaxed (ΔSCF)", "program": "dft", "known_error": "In our tests without moments, this calculation in HSE06 missed 25 measured lines of B to Ti by 0.45 eV on average, mostly on the low side."}, "notes": ["The hole leaves the supercell charged. The DFT code adds 0.46 eV for its periodic images, with the electrons' permittivity of 4.3 to 4.5 that it gives in r²SCAN.", "Counted from the valence band's top, an energy tells as much of that top as of the atom's charge, and a spectrum that is counted from the Fermi level would lie higher.", "The energies are the calculation's own, with no measured line to set their scale. In the supercell, the DFT code's search for a lower state of the electrons was off. Satellites, vibrations and surfaces are left out.", "The remaining notes are on the crystal's structure and ground state.", "The measured crystal that matches it was made under high pressure, and may be only metastable at normal pressure.", "A real form can lie above another if it is made at high pressure or temperature. DFT can also misrank two forms, as r²SCAN puts rutile above anatase, and hcp Co above bcc.", "The gap of an oxide of Zn, Cd, In or tetravalent Sn in r²SCAN is often half the real one."], "caution": "The crystal's structure or ground state is in some doubt; see the notes after the results.", "structure": {"cell": {"a": 5.508, "c": 14.561}, "sites": [["In", "12c", 0, 0, 0.143], ["O", "18e", 0.2966, 0, 0.25]], "relaxed_in": "r²SCAN", "starting_structure": "a measured one from the Crystallography Open Database"}, "values": {"binding_energy_from_the_valence_band_top_eV": 526.27, "counted_from": "the valence band's top"}, "ground_state": {"method": "r²SCAN", "program": "dft", "energy_above_hull_meV_per_atom": 21, "magnetic_order": "none"}, "notes_on_the_results": {"notes": ["The same calculation in plain r²SCAN gives 527.68 eV. Part of that difference is the core's own, and alike in all of the element's crystals.", "The remaining notes are on the crystal's structure and ground state.", "The crystal lies 21 meV per atom above another structure of this formula, a measured one (COD 2310009) in space group Ia-3."]}, "run_times": {"this_property": ["HSE06 single point (10 atoms, 4×4×4 k-mesh): 7 s on 16 vCPUs (AMD EPYC).", "r²SCAN DFPT permittivity and Born charges with their ground state (10 atoms, 162 k-points, further k-points of its own for the field's response): 12 s on 16 vCPUs (AMD EPYC).", "pydefect, image-charge correction: 1 s on 4 vCPUs (AMD EPYC).", "HSE06 ΔSCF core-level binding energy from a ground state and a spin-polarised core-hole run (80 atoms, 2×2×2 k-mesh): 20 min on 32 vCPUs (AMD EPYC).", "r²SCAN single point (10 atoms, 4×4×4 k-mesh): 4 s on 4 vCPUs (AMD EPYC).", "r²SCAN ΔSCF core-level binding energy from a ground state and a spin-polarised core-hole run (80 atoms, 2×2×2 k-mesh): 47 s on 16 vCPUs (AMD EPYC).", "Together these used 11 vCPU-hours."]}}